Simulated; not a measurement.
{"material": "amorphous SiO₂/largely crystalline HfO₂ with an oxide layer of 75% U and 25% B", "family": "dipole layers between amorphous silica and largely crystalline hafnia", "design": {"dopant": "U", "codopant": "B", "share": 25}, "added_cations_1e14_per_cm2": {"B": 1.81, "U": 5.44}, "method": "Learned potentials made this structure. NEP89 quenched the two films, and PET-MAD relaxed them, and then, with every mass set to 25 u, melted the middle of the stack at 5000 K, held it at 3200 K for 4.5 ps, cooled it to 1400 K in 9 ps and then to 100 K, and relaxed it. r²SCAN at 500 eV (PAW, Γ point, dipole correction) then relaxed it for up to 12 steps, towards 0.12 eV/Å. Atoms tagged 0 stayed where the potentials put them, and those tagged 2 moved as one body. The undoped stacks' and crystalline oxides' values were calculated beforehand in the DFT code, with the same PAW files. A threshold shift is the vacuum step of a blank, which is the same stack with a layer of HfO₂, less this stack's.", "check_against_measurements": "This method missed its check: for six elements, differences between mean shifts were 0.32 V off, where 0.25 was allowed and predicting no change gives 0.44. That supports a large change's direction, and not its size. The other quantities are unchecked. No measured shift was compared for B. No measured shift was compared for U.", "limits": "There is no silicon channel, gate metal or fixed charge, and the layer was put at the interface by hand. The potentials have no explicit long-range electrostatics. PET-MAD's energies favour large dipoles more than r²SCAN's do, so it probably exaggerates differences between layers. The slab's free faces can set its gap. The melt's height is fixed by an assumed volume for each oxide, which the added thickness mostly repeats.", "note": "This is one small glass. Its step scatters from glass to glass by 0.6 to 1.2 V, depending on the layer, so only the mean of many is a prediction. A state's shares are as the DFT code divides it among the atoms, and another division would give other shares.", "zero_of_the_shifts": "The blank only adds HfO₂ to HfO₂, which should shift nothing, yet its vacuum step lies 0.26 ± 0.05 V from that of the stack with no layer, for an unknown cause. So the zero of these shifts is unsure by about that much, and those from the blank were mostly more negative than the measured ones.", "threshold_shift_of_all_cells_V": {"mean": -0.336, "standard_error": 0.064, "cells": 117, "mean_from_the_stack_with_no_layer": -0.076}, "r2SCAN": {"vacuum_step_hafnia_less_silica_eV": -0.988, "slab_gap_eV": 0.98, "highest_filled_state_shares": {"O": 0.94, "Si": 0.0, "Hf": 0.05, "U": 0.0, "B": 0.0}, "lowest_empty_state_shares": {"O": 0.09, "Si": 0.0, "Hf": 0.0, "U": 0.91, "B": 0.0}, "threshold_shift_V": -0.242, "largest_force_left_eV_per_angstrom": 0.037, "dopants": {"B": {"effective_coordination_number": 2.99, "oxygen_bond_angstrom": 1.376, "share_of_its_oxygens_on_Si": 0.0, "share_of_its_oxygens_on_Hf": 0.33}, "U": {"effective_coordination_number": 4.18, "oxygen_bond_angstrom": 1.979, "share_of_its_oxygens_on_Si": 0.08, "share_of_its_oxygens_on_Hf": 0.54}}, "Si_O_Si_bridges": 47, "oxygens_on_one_Si": 2, "O_O_bonds": 0}, "structure_from_the_learned_potentials": {"cell_angstrom": [10.5, 10.5, 30.0], "elements": "O Si O O Si Si O O O O O Si O Si O Si O O Si O O O O Si Si O Si O Si O Si O O O Si Si O O Si O O O Si O Si O Si Si Si O O O Si Si O O O Si O O O O O O O Si O O O O O O O O O Hf Hf O O O O O O O O Hf O O O O O O O Hf O O O O O O Hf Hf O O O O Hf O Hf Hf O O O Hf Hf O O O O Hf O O O Hf O Hf O O O Hf Hf Hf O Hf O Hf O Hf Hf Hf Hf O O Hf U O U O O B O O O O B U U O O O O O O U O O O U O O O O O", "tags": "10000011001001100010110110111100101010111001000100110000111000100000101021221112222212211222121221111221111112211112122111212222222222111122111111111111111111111111111111111", "positions_angstrom": [[8.611, 9.237, 9.419], [5.124, 1.172, 6.06], [5.323, 3.706, 8.398], [8.865, 1.651, 5.763], [7.66, 2.62, 6.282], [10.136, 1.412, 6.733], [8.019, 1.645, 12.302], [3.737, 0.364, 10.245], [8.237, 4.099, 6.029], [4.528, 6.225, 8.404], [0.241, 8.43, 12.086], [8.641, 9.618, 7.89], [7.549, 8.554, 5.038], [3.457, 0.815, 11.782], [3.02, 2.38, 11.695], [0.167, 6.698, 8.424], [8.772, 8.165, 7.188], [3.753, 8.69, 8.865], [2.828, 9.968, 9.247], [9.89, 0.076, 7.611], [9.658, 4.034, 10.163], [4.777, 0.63, 12.686], [0.75, 8.021, 7.628], [9.762, 7.301, 11.416], [0.945, 9.839, 11.606], [2.434, 0.303, 7.923], [7.413, 8.732, 10.383], [8.194, 7.753, 11.414], [2.238, 3.352, 10.662], [3.219, 4.145, 9.67], [5.025, 7.752, 8.448], [9.002, 6.321, 5.219], [6.324, 1.935, 10.138], [10.246, 2.674, 7.761], [9.583, 1.621, 12.784], [6.013, 2.256, 8.595], [10.373, 0.526, 11.862], [3.163, 4.462, 7.0], [10.062, 2.632, 9.404], [1.438, 4.511, 11.477], [7.024, 10.162, 11.015], [3.552, 1.296, 5.679], [1.809, 5.321, 6.698], [2.294, 10.317, 12.389], [9.44, 5.14, 6.248], [1.423, 5.681, 8.251], [2.34, 0.419, 6.314], [10.326, 4.407, 11.626], [8.935, 7.883, 5.579], [7.305, 10.165, 7.165], [1.446, 9.62, 10.06], [10.068, 3.163, 12.625], [4.047, 4.688, 8.392], [1.264, 8.144, 6.078], [5.156, 1.198, 7.698], [0.493, 4.634, 5.978], [6.207, 8.003, 9.575], [7.6, 1.18, 10.816], [8.934, 1.529, 9.882], [9.471, 5.82, 7.725], [0.996, 1.225, 5.908], [10.416, 8.448, 5.175], [9.827, 5.857, 12.173], [2.024, 6.709, 5.832], [6.22, 2.295, 5.57], [6.49, 9.203, 6.117], [7.465, 2.416, 7.886], [5.609, 8.139, 6.972], [10.309, 7.046, 9.923], [2.268, 9.375, 5.791], [1.108, 2.4, 9.925], [5.518, 10.246, 5.382], [4.51, 5.021, 24.912], [3.423, 4.094, 18.951], [6.994, 10.27, 23.144], [8.469, 3.27, 24.531], [9.643, 6.593, 20.861], [5.751, 8.588, 21.177], [2.583, 3.982, 15.052], [1.744, 3.267, 23.146], [4.512, 8.519, 24.909], [6.991, 3.271, 23.149], [9.717, 3.278, 22.944], [4.512, 1.52, 24.909], [10.363, 5.084, 14.952], [5.879, 5.021, 23.439], [4.47, 10.272, 22.952], [7.65, 5.066, 17.829], [10.332, 1.808, 17.034], [1.744, 6.767, 23.148], [2.07, 1.515, 24.959], [9.764, 1.522, 24.898], [0.469, 1.462, 21.335], [0.631, 5.017, 23.431], [2.696, 6.012, 20.558], [7.324, 8.521, 24.96], [2.069, 5.014, 24.961], [0.706, 3.141, 19.274], [3.167, 1.155, 19.292], [5.701, 1.251, 21.308], [1.312, 1.285, 18.3], [0.634, 8.516, 23.428], [4.466, 6.772, 22.953], [5.696, 5.241, 21.336], [7.943, 9.879, 20.05], [8.27, 3.109, 15.69], [6.904, 1.183, 19.698], [4.934, 4.024, 16.595], [6.565, 8.487, 19.131], [0.634, 1.516, 23.428], [7.325, 1.519, 24.959], [8.556, 1.785, 20.606], [0.163, 10.247, 19.036], [9.724, 10.36, 20.83], [6.689, 4.919, 19.581], [2.07, 8.518, 24.959], [5.462, 10.251, 19.146], [6.993, 6.77, 23.149], [1.747, 10.267, 23.143], [4.269, 2.58, 18.148], [6.819, 5.634, 15.03], [8.48, 4.765, 20.553], [9.763, 5.022, 24.905], [9.913, 3.207, 20.85], [9.764, 8.518, 24.9], [8.47, 6.768, 24.532], [4.464, 3.275, 22.954], [9.717, 6.771, 22.944], [7.322, 5.02, 24.962], [3.215, 3.266, 24.538], [8.47, 10.268, 24.529], [5.882, 1.519, 23.437], [9.72, 10.27, 22.944], [3.217, 10.266, 24.535], [10.387, 8.484, 21.268], [8.353, 5.04, 16.05], [8.015, 8.951, 17.567], [4.34, 6.909, 20.894], [3.216, 6.766, 24.538], [5.882, 8.52, 23.437], [4.24, 10.295, 20.784], [6.026, 3.016, 19.137], [0.437, 5.011, 21.229], [1.726, 4.986, 19.274], [5.106, 0.988, 14.715], [10.159, 9.619, 16.301], [1.486, 5.909, 15.406], [3.094, 1.709, 14.753], [5.572, 8.375, 17.273], [1.012, 9.451, 16.219], [4.96, 1.198, 16.668], [2.478, 2.471, 16.934], [7.114, 0.397, 15.039], [3.225, 8.674, 20.868], [2.647, 2.695, 15.576], [4.913, 4.764, 14.848], [9.678, 8.154, 17.995], [0.275, 6.771, 19.136], [4.272, 9.428, 15.055], [7.712, 1.212, 17.782], [5.605, 6.668, 19.255], [3.372, 6.491, 15.519], [4.617, 5.368, 13.183], [8.725, 1.133, 16.101], [9.546, 6.771, 16.608], [8.268, 7.308, 19.558], [3.002, 7.897, 18.178], [3.716, 8.641, 16.706], [1.907, 10.282, 16.844], [1.512, 8.249, 15.76], [9.779, 1.144, 14.295], [5.66, 2.841, 14.233], [1.524, 5.414, 17.282]]}, "structure_after_r2SCAN": {"cell_angstrom": [10.5, 10.5, 30.0], "elements": "O Si O O Si Si O O O O O Si O Si O Si O O Si O O O O Si Si O Si O Si O Si O O O Si Si O O Si O O O Si O Si O Si Si Si O O O Si Si O O O Si O O O O O O O Si O O O O O O O O O Hf Hf O O O O O O O O Hf O O O O O O O Hf O O O O O O Hf Hf O O O O Hf O Hf Hf O O O Hf Hf O O O O Hf O O O Hf O Hf O O O Hf Hf Hf O Hf O Hf O Hf Hf Hf Hf O O Hf U O U O O B O O O O B U U O O O O O O U O O O U O O O O O", "tags": "10000011001001100010110110111100101010111001000100110000111000100000101021221112222212211222121221111221111112211112122111212222222222111122111111111111111111111111111111111", "positions_angstrom": [[8.599, 9.248, 9.421], [5.124, 1.172, 6.06], [5.323, 3.706, 8.398], [8.865, 1.651, 5.763], [7.66, 2.62, 6.282], [10.136, 1.412, 6.733], [7.994, 1.7, 12.307], [3.74, 0.344, 10.287], [8.237, 4.099, 6.029], [4.528, 6.225, 8.404], [0.214, 8.453, 12.075], [8.641, 9.618, 7.89], [7.549, 8.554, 5.038], [3.431, 0.827, 11.811], [3.0, 2.39, 11.693], [0.167, 6.698, 8.424], [8.772, 8.165, 7.188], [3.753, 8.69, 8.865], [2.827, 9.974, 9.261], [9.89, 0.076, 7.611], [9.642, 4.024, 10.174], [4.689, 0.711, 12.818], [0.75, 8.021, 7.628], [9.752, 7.308, 11.409], [0.911, 9.878, 11.625], [2.434, 0.303, 7.923], [7.404, 8.744, 10.388], [8.18, 7.743, 11.405], [2.225, 3.355, 10.653], [3.216, 4.145, 9.669], [5.025, 7.752, 8.448], [9.002, 6.321, 5.219], [6.325, 1.925, 10.135], [10.246, 2.674, 7.761], [9.531, 1.668, 12.864], [6.013, 2.256, 8.595], [10.338, 0.547, 11.977], [3.163, 4.462, 7.0], [10.057, 2.625, 9.408], [1.42, 4.514, 11.46], [7.04, 10.167, 11.052], [3.552, 1.296, 5.679], [1.809, 5.321, 6.698], [2.264, 10.334, 12.41], [9.44, 5.14, 6.248], [1.423, 5.681, 8.251], [2.34, 0.419, 6.314], [10.312, 4.41, 11.631], [8.935, 7.883, 5.579], [7.305, 10.165, 7.165], [1.426, 9.674, 10.076], [10.057, 3.196, 12.667], [4.047, 4.688, 8.392], [1.264, 8.144, 6.078], [5.156, 1.198, 7.698], [0.493, 4.634, 5.978], [6.198, 8.018, 9.578], [7.603, 1.191, 10.83], [8.941, 1.516, 9.893], [9.471, 5.82, 7.725], [0.996, 1.225, 5.908], [10.416, 8.448, 5.175], [9.831, 5.87, 12.177], [2.024, 6.709, 5.832], [6.22, 2.295, 5.57], [6.49, 9.203, 6.117], [7.465, 2.416, 7.886], [5.609, 8.139, 6.972], [10.302, 7.047, 9.921], [2.268, 9.375, 5.791], [1.102, 2.395, 9.923], [5.518, 10.246, 5.382], [4.32, 5.192, 25.147], [3.202, 4.252, 19.112], [6.805, 10.441, 23.379], [8.28, 3.441, 24.766], [9.453, 6.75, 21.116], [5.572, 8.763, 21.39], [2.33, 4.151, 15.279], [1.555, 3.438, 23.38], [4.322, 8.69, 25.144], [6.802, 3.442, 23.384], [9.527, 3.45, 23.179], [4.323, 1.691, 25.144], [10.155, 5.202, 15.143], [5.69, 5.192, 23.674], [4.28, 10.443, 23.187], [7.5, 5.25, 18.091], [10.169, 1.936, 17.184], [1.555, 6.938, 23.383], [1.88, 1.686, 25.194], [9.575, 1.693, 25.132], [0.281, 1.637, 21.565], [0.441, 5.188, 23.666], [2.516, 6.171, 20.757], [7.134, 8.692, 25.195], [1.879, 5.186, 25.196], [0.486, 3.306, 19.481], [2.977, 1.342, 19.497], [5.551, 1.413, 21.517], [1.111, 1.453, 18.533], [0.444, 8.687, 23.663], [4.276, 6.943, 23.188], [5.502, 5.396, 21.564], [7.802, 10.031, 20.178], [8.138, 3.314, 15.913], [6.732, 1.349, 19.882], [4.755, 4.201, 16.816], [6.337, 8.65, 19.376], [0.445, 1.687, 23.662], [7.135, 1.69, 25.194], [8.374, 1.943, 20.817], [-0.018, 10.423, 19.27], [9.54, 10.542, 21.067], [6.483, 5.063, 19.832], [1.88, 8.689, 25.194], [5.282, 10.434, 19.361], [6.804, 6.941, 23.384], [1.557, 10.439, 23.377], [4.068, 2.737, 18.35], [6.634, 5.815, 15.306], [8.28, 4.941, 20.799], [9.573, 5.194, 25.14], [9.714, 3.372, 21.09], [9.575, 8.69, 25.135], [8.281, 6.939, 24.767], [4.275, 3.446, 23.189], [9.528, 6.942, 23.178], [7.133, 5.191, 25.197], [3.025, 3.437, 24.773], [8.281, 10.44, 24.764], [5.692, 1.69, 23.672], [9.531, 10.442, 23.178], [3.027, 10.437, 24.77], [10.18, 8.651, 21.479], [8.181, 5.239, 16.314], [7.779, 8.995, 17.723], [4.146, 7.076, 21.133], [3.027, 6.937, 24.773], [5.693, 8.692, 23.672], [4.062, 10.482, 21.016], [5.832, 3.165, 19.328], [0.254, 5.182, 21.434], [1.522, 5.151, 19.493], [4.871, 1.118, 14.862], [9.954, 9.743, 16.569], [1.238, 6.056, 15.617], [2.868, 1.878, 14.918], [5.318, 8.535, 17.531], [0.807, 9.592, 16.46], [4.716, 1.352, 16.808], [2.28, 2.607, 17.126], [6.921, 0.665, 15.212], [3.063, 8.85, 21.052], [2.425, 2.841, 15.772], [4.729, 4.945, 15.091], [9.434, 8.324, 18.271], [0.062, 6.962, 19.337], [4.108, 9.568, 15.229], [7.559, 1.361, 17.956], [5.424, 6.82, 19.495], [3.12, 6.637, 15.767], [4.461, 5.578, 13.451], [8.556, 1.32, 16.247], [9.457, 6.924, 16.839], [8.084, 7.49, 19.804], [2.814, 7.985, 18.341], [3.496, 8.771, 16.874], [1.709, 10.402, 17.094], [1.306, 8.414, 15.934], [9.618, 1.277, 14.416], [5.398, 2.985, 14.436], [1.281, 5.543, 17.48]]}, "run_times": ["melt and quench of 2 cells with the learned potential PET-MAD, 64 runs (173 atoms): 2,401 to 6,276 s each on 4 vCPUs (AMD EPYC, Intel Xeon).", "r²SCAN relaxation, 126 runs (173 atoms): 574 to 7,458 s each on 16 vCPUs (AMD EPYC, Intel Xeon).", "HSE06 single point, 4 runs (173 atoms): 693 to 2,666 s each on 16 vCPUs (AMD EPYC, Intel Xeon)."]}